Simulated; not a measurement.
{"formula": "C14H11Cl3N4O2", "space_group": "P-1", "property": "orbital make-up of the electronic states", "method": {"name": "r²SCAN+rVV10, with Löwdin's projections of the states", "program": "our DFT code", "known_error": "In our tests on 61 crystals, our DFT code and VASP agreed within 0.05 eV on a centre and 1 point on a share nine times in ten, but another choice of orbitals often changes a share by 10 to 60% of itself, and typically moves a centre by 0.1 eV, or by 0.3 for an early metal's d and 0.7 for a metal's p."}, "notes": ["Our DFT code projects the states on free atoms' orbitals, made orthogonal by Löwdin's method, and our own script averages over energy, so counts and shares are approximate.", "A shell's centre is the mean energy of the middle 80% of its filled states, over all its element's atoms, and its marks are the means around their 10% and 90% points. Its count includes its share of the bonds, so a formally empty shell has one too.", "Energies are from the valence-band top, and states are counted down to −12 eV. A shell may have gaps between its marks, so its centre is a mean and needn't be a level. Weight in a distant band can pull a mark far out, and the centre too.", "The shares of the highest filled and the lowest empty state are means over any states that are degenerate with them. Those within 0.3 eV can differ, since a flatter band nearby can outweigh that state.", "The rest of the states lies in shells that aren't named, such as most elements' outer s, or in no orbital, as between the atoms.", "The remaining notes are on the crystal's structure and ground state.", "In a crystal of molecules, the gap in r²SCAN+rVV10 was typically 35 to 45% narrower than by G₀W₀ in our tests."], "caution": "Some of these results are doubtful; see the notes after them.", "values": {"filled_shells": {"C 2p": {"electrons_per_atom": 2.6, "centre_eV": -5.52, "lower_mark_eV": -9.6, "upper_mark_eV": -1.5}, "H 1s": {"electrons_per_atom": 0.7, "centre_eV": -5.55, "lower_mark_eV": -9.4, "upper_mark_eV": -3.2}, "O 2p": {"electrons_per_atom": 4.7, "centre_eV": -3.27, "lower_mark_eV": -6.5, "upper_mark_eV": -0.9}, "N 2p": {"electrons_per_atom": 3.3, "centre_eV": -5.3, "lower_mark_eV": -10.6, "upper_mark_eV": -1.2}, "Cl 3p": {"electrons_per_atom": 5.0, "centre_eV": -3.64, "lower_mark_eV": -7.0, "upper_mark_eV": -1.8}}, "shares_within_0.3_eV_of_the_valence_band_top_percent": {"C 2p": 46, "N 2p": 25, "O 2p": 19, "Cl 3p": 6, "H 1s": 3, "the rest": 1}, "shares_within_0.3_eV_of_the_conduction_band_bottom_percent": {"C 2p": 61, "N 2p": 17, "O 2p": 9, "Cl 3p": 4, "H 1s": 2, "the rest": 7}, "shares_of_the_highest_filled_state_percent": {"C 2p": 46, "N 2p": 25, "O 2p": 19, "Cl 3p": 7, "H 1s": 2, "the rest": 1}, "shares_of_the_lowest_empty_state_percent": {"C 2p": 55, "N 2p": 21, "O 2p": 11, "Cl 3p": 4, "H 1s": 3, "the rest": 6}}, "structure": {"cell": {"a": 8.325, "b": 8.498, "c": 11.395, "alpha": 72.43, "beta": 70.25, "gamma": 80.63}, "sites": [["C", "2i", -0.0136, 0.463, 0.3335], ["C", "2i", -0.0107, 0.6125, 0.3579], ["C", "2i", 0.0786, 0.2592, 0.0612], ["C", "2i", 0.0965, 0.9062, 0.7798], ["C", "2i", 0.1314, 0.8786, 0.8947], ["C", "2i", 0.1293, 0.1942, 0.2794], ["C", "2i", 0.1347, 0.3652, 0.2907], ["C", "2i", 0.1448, 0.671, 0.3381], ["C", "2i", 0.1943, 0.0074, 0.661], ["C", "2i", 0.3024, 0.911, 0.023], ["C", "2i", 0.2885, 0.4317, 0.2696], ["C", "2i", 0.2962, 0.5811, 0.2927], ["C", "2i", 0.3712, 0.0411, 0.7908], ["C", "2i", 0.4479, 0.1722, 0.5625], ["H", "2i", 0.0599, 0.1175, 0.3735], ["H", "2i", 0.1298, 0.3215, 0.6034], ["H", "2i", 0.1487, 0.7865, 0.3589], ["H", "2i", 0.1859, 0.8757, 0.1018], ["H", "2i", 0.2584, 0.1367, 0.2506], ["H", "2i", 0.3498, 1.0195, 0.0281], ["H", "2i", 0.4004, 0.8092, 0.0295], ["H", "2i", 0.4183, 0.6278, 0.2742], ["H", "2i", 0.4086, 0.1782, 0.4796], ["H", "2i", 0.4423, 0.2962, 0.5739], ["H", "2i", 0.4218, 0.8828, 0.4494], ["O", "2i", 0.17, 0.0419, 0.5551], ["O", "2i", 0.4976, 0.0964, 0.7917], ["N", "2i", 0.0224, 0.7763, 0.9943], ["N", "2i", 0.0416, 0.1864, 0.1896], ["N", "2i", 0.2638, 0.9469, 0.9019], ["N", "2i", 0.3307, 0.0701, 0.6766], ["Cl", "2i", 0.2128, 0.6044, 0.6379], ["Cl", "2i", 0.2429, 0.3832, 0.9795], ["Cl", "2i", 0.4836, 0.3264, 0.2109]], "relaxed_in": "r²SCAN+rVV10", "starting_structure": "a measured one from the Crystallography Open Database"}, "ground_state": {"method": "r²SCAN+rVV10", "program": "our DFT code", "energy_above_hull_meV_per_atom": 285, "magnetic_order": "none"}, "notes_on_the_results": {"notes": ["What a shell has below the lowest energy that is counted, as in the 2s bands of N, O and F, is left out, so its count can be short. That limit may run through a band here, so the marks and centres of N 2p may depend on it.", "The remaining notes are on the crystal's structure and ground state.", "Its volume ends 6% smaller than in the measured structure from which it began. The calculation leaves out thermal and zero-point expansion."]}, "run_times": {"this_property": ["Our DFT code, r²SCAN+rVV10 single point with density of states (68 atoms, 36 k-points, 294-point k-mesh for the density of states): 2.2 min on 16 vCPUs (AMD EPYC)."]}}